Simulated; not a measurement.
{"material": "amorphous Al₄₁Si₂₉Ge₁₈B₁₂ oxide", "family": "silicate glasses and oxynitrides", "design": {"base": "Al", "second": "Si", "second_percent": 29, "third": "B", "third_percent": 12, "fourth": "Ge", "fourth_percent": 18, "nitrogen": 0}, "nominal_atomic_percent": {"Al": 14.99, "B": 4.39, "Ge": 6.58, "O": 63.44, "Si": 10.6}, "method": "One cell of this glass, which learned potentials quenched from the melt and DFT then relaxed. One cell's values scatter about the glass's. Springs kept the hot anions from pairing. So fast a quench leaves more disorder than a real glass has, and the composition may really crystallise or unmix. VASP then calculated the cells in r²SCAN+rVV10 at one k-point, without spin. A cell counts as relaxed if no force is over 0.15 eV/Å. A learned potential proposes how the ions follow a strain or a field, and directions in which it slides are pinned. That can leave one cell's modulus a fifth too high. The moduli are Voigt's averages, an upper bound. Neighbours are counted within 1.32 times the cation's usual distance to its three nearest anions, and their means are over the cations. The mean bond length averages each kind of bond's median. The formation energy is from the elements' crystals and molecules, whose runs had their own cutoff and k-meshes, with no correction. The electrons' responses are plain r²SCAN's. The spectrum is of independent electrons on a finer mesh, with the empty bands raised by HSE06's shift. Tauc's line is fitted where α is 30,000 to 200,000 per cm, and no gap is given where it ends well below the cells' lowest transitions. The index is at 633 nm, from ε∞ in a finite field, with that spectrum's dispersion.", "check_against_measurements": {"summary": "Against measurements on dense films and bulk glasses of oxides and oxynitrides, this method's mean error, and its root-mean-square error in a change, were: density 1% low and 5% (45 cases); Young's modulus 18% low and 21% (29 cases); index 1% high and 3% (34 cases); dielectric constant κ 3% low and 37% (76 cases); Tauc gap 13% low and 23% (31 cases, and 1 with no value). Over amorphous materials of all sorts, they were 1% high and 2% for 50 bond lengths, and 1% high and 13% for 53 coordination numbers. No formation energy or thermal conductivity was compared.", "properties": {"density": {"bar": "met", "least_change_taken_as_resolved": "12%"}, "Young's modulus": {"bar": "missed, with an error in a change of 21% (23% among films), against a bar of 11% and 64% for predicting no change", "least_change_taken_as_resolved": "26%"}, "refractive index": {"bar": "missed, with an error in a change of 4.1% among films, against a bar of 3.5% and 19% for predicting no change", "least_change_taken_as_resolved": "7%"}, "dielectric constant κ": {"bar": "missed, with an error in a change of 37% (45% among films), against a bar of 15% and 90% for predicting no change", "least_change_taken_as_resolved": "45%"}, "Tauc gap": {"bar": "missed, with an error in a change of 23%, against a bar of 9% and 39% for predicting no change", "least_change_taken_as_resolved": "26%"}, "mean bond length": {"bar": "missed, with an error in a change of 2.7% among films, against a bar of 2% and 22% for predicting no change", "least_change_taken_as_resolved": "4%"}, "mean coordination number": {"bar": "missed, with an error in a change of 13% (15% among films), against a bar of 10% and 69% for predicting no change", "least_change_taken_as_resolved": "17%"}}}, "atoms_in_the_cell": {"Al": 16, "B": 4, "Ge": 6, "O": 64, "Si": 11}, "density_g_per_cm3": 2.81, "youngs_modulus_gpa": 78.261, "mean_coordination": 4.081, "mean_bond_length_angstrom": 1.701, "formation_energy_ev_per_atom": -2.766, "bulk_modulus_gpa": 44.867, "shear_modulus_gpa": 32.358, "failures": [], "structure_from_the_learned_potential": {"cubic_cell_side_angstrom": 10.965, "positions_angstrom": {"Al": [[5.73, 8.421, 3.54], [2.411, 0.124, 10.818], [6.473, 6.658, 0.977], [9.599, 7.053, 0.957], [4.571, 8.005, 6.398], [8.02, 6.818, 3.764], [5.191, 4.2, 7.789], [3.934, 6.236, 8.346], [1.784, 0.543, 2.458], [7.163, 8.943, 10.668], [8.095, 4.275, 6.098], [1.769, 3.968, 7.907], [1.032, 7.563, 10.884], [5.05, 1.444, 9.733], [5.819, 5.634, 5.372], [10.572, 0.886, 8.689]], "B": [[10.843, 9.767, 1.371], [4.296, 1.726, 1.711], [5.832, 9.81, 8.439], [2.164, 1.495, 8.904]], "Ge": [[3.946, 4.267, 2.937], [10.819, 9.962, 6.349], [2.63, 7.077, 2.672], [3.831, 8.179, 10.833], [9.362, 9.86, 3.871], [8.515, 10.141, 8.002]], "O": [[9.785, 2.368, 9.02], [1.896, 2.23, 7.857], [7.601, 5.516, 4.829], [6.388, 1.268, 4.982], [7.174, 9.257, 8.902], [3.947, 9.344, 5.455], [7.198, 1.28, 2.441], [6.301, 5.013, 0.528], [7.938, 1.969, 10.946], [9.52, 10.58, 9.33], [5.134, 8.908, 7.802], [9.32, 5.146, 6.953], [10.602, 0.584, 6.978], [10.715, 4.193, 3.274], [1.062, 4.397, 9.466], [0.952, 4.625, 6.556], [4.05, 8.534, 2.894], [5.611, 0.088, 8.86], [3.462, 4.504, 8.017], [9.899, 10.217, 2.215], [8.77, 0.315, 4.622], [5.603, 8.042, 0.192], [2.324, 10.494, 3.685], [5.648, 5.504, 9.0], [0.965, 6.391, 2.512], [4.962, 4.594, 4.259], [5.556, 3.097, 9.292], [5.435, 1.294, 0.507], [4.289, 3.141, 1.639], [2.341, 3.858, 3.517], [6.221, 10.049, 3.45], [4.876, 6.247, 6.803], [3.539, 9.809, 10.475], [1.269, 3.957, 1.11], [0.758, 1.857, 2.749], [7.873, 4.158, 9.548], [1.194, 0.689, 9.544], [6.639, 7.118, 2.627], [8.504, 2.636, 5.82], [0.257, 6.988, 7.36], [10.682, 8.494, 0.796], [9.857, 3.831, 0.179], [2.411, 7.876, 1.016], [2.921, 7.433, 7.451], [3.487, 6.751, 9.965], [7.326, 10.398, 0.53], [10.905, 9.624, 4.651], [2.166, 7.818, 4.203], [1.342, 9.391, 7.02], [7.667, 0.391, 7.087], [8.396, 8.464, 4.043], [5.735, 7.479, 5.008], [3.312, 1.37, 9.648], [3.779, 5.876, 2.155], [1.037, 10.481, 1.09], [10.892, 6.151, 0.062], [6.366, 4.198, 6.555], [10.54, 6.267, 4.919], [9.349, 9.081, 6.903], [9.373, 6.365, 2.582], [8.026, 7.456, 0.287], [4.668, 1.18, 2.948], [1.25, 8.274, 9.381], [3.029, 1.049, 1.275]], "Si": [[7.879, 1.192, 5.662], [8.88, 3.02, 10.132], [10.74, 5.704, 6.485], [7.054, 0.966, 0.881], [6.095, 0.673, 3.514], [10.75, 5.788, 3.417], [0.342, 4.492, 10.865], [6.357, 4.452, 9.996], [3.077, 9.195, 4.153], [1.04, 3.413, 2.652], [1.44, 7.985, 7.804]]}}, "structure_relaxed_by_dft": {"cubic_cell_side_angstrom": 10.986, "positions_angstrom": {"Al": [[5.741, 8.429, 3.544], [2.417, 0.118, 10.846], [6.48, 6.667, 0.98], [9.612, 7.078, 0.961], [4.576, 8.011, 6.414], [8.038, 6.829, 3.76], [5.19, 4.233, 7.78], [3.949, 6.248, 8.37], [1.788, 0.545, 2.466], [7.175, 8.959, 10.702], [8.106, 4.286, 6.092], [1.767, 3.986, 7.939], [1.024, 7.593, 10.915], [5.061, 1.451, 9.747], [5.831, 5.644, 5.375], [10.605, 0.89, 8.717]], "B": [[10.863, 9.795, 1.38], [4.305, 1.728, 1.71], [5.842, 9.833, 8.454], [2.168, 1.503, 8.939]], "Ge": [[3.957, 4.28, 2.925], [10.844, 9.975, 6.372], [2.639, 7.099, 2.674], [3.839, 8.199, 10.85], [9.378, 9.875, 3.885], [8.536, 10.161, 8.032]], "O": [[9.814, 2.368, 9.053], [1.875, 2.249, 7.904], [7.613, 5.532, 4.829], [6.4, 1.249, 4.994], [7.192, 9.292, 8.939], [3.949, 9.357, 5.48], [7.21, 1.278, 2.448], [6.31, 5.024, 0.516], [7.959, 1.972, 10.973], [9.556, 10.601, 9.356], [5.166, 8.908, 7.816], [9.334, 5.16, 6.944], [10.637, 0.578, 7.005], [10.74, 4.213, 3.272], [1.047, 4.437, 9.482], [0.956, 4.634, 6.576], [4.058, 8.543, 2.907], [5.613, 0.095, 8.862], [3.459, 4.519, 8.042], [9.923, 10.246, 2.232], [8.784, 0.308, 4.639], [5.616, 8.062, 0.203], [2.328, 10.503, 3.684], [5.656, 5.514, 9.009], [0.972, 6.417, 2.52], [4.974, 4.606, 4.252], [5.562, 3.106, 9.298], [5.449, 1.296, 0.502], [4.295, 3.148, 1.628], [2.347, 3.874, 3.506], [6.224, 10.061, 3.454], [4.883, 6.235, 6.813], [3.551, 9.831, 10.489], [1.265, 3.972, 1.103], [0.764, 1.865, 2.742], [7.885, 4.154, 9.561], [1.2, 0.682, 9.578], [6.65, 7.129, 2.634], [8.511, 2.642, 5.823], [0.267, 6.997, 7.371], [10.697, 8.518, 0.804], [9.868, 3.852, 0.181], [2.416, 7.887, 1.012], [2.941, 7.449, 7.472], [3.512, 6.766, 9.984], [7.347, 10.416, 0.54], [10.923, 9.637, 4.669], [2.177, 7.827, 4.222], [1.352, 9.398, 7.031], [7.687, 0.39, 7.106], [8.405, 8.479, 4.045], [5.724, 7.486, 5.014], [3.323, 1.372, 9.672], [3.793, 5.893, 2.148], [1.042, 10.503, 1.097], [10.914, 6.175, 0.083], [6.385, 4.214, 6.56], [10.571, 6.278, 4.928], [9.37, 9.091, 6.931], [9.398, 6.388, 2.588], [8.036, 7.47, 0.297], [4.683, 1.193, 2.953], [1.256, 8.276, 9.4], [3.039, 1.041, 1.28]], "Si": [[7.891, 1.19, 5.676], [8.898, 3.026, 10.157], [10.764, 5.714, 6.495], [7.068, 0.967, 0.884], [6.107, 0.667, 3.517], [10.775, 5.809, 3.421], [0.334, 4.518, 10.887], [6.365, 4.455, 10.002], [3.083, 9.212, 4.173], [1.04, 3.424, 2.647], [1.451, 7.995, 7.82]]}}, "run_times": ["melt and quench on the learned potential PET-MAD-S 1.6 (with VASP's single points, to correct its pressure), 6 runs (99 to 104 atoms): 7,274 to 12,871 s each on 4 vCPUs (AMD EPYC).", "r²SCAN+rVV10 relaxation in VASP, 6 runs (99 to 104 atoms): 448 to 784 s each on 16 vCPUs (AMD EPYC, Intel Xeon).", "r²SCAN response to a field in VASP, 4 runs (99 to 104 atoms): 803 to 2,309 s each on 16 vCPUs (AMD EPYC, Intel Xeon).", "r²SCAN response to a field in VASP (again, by damped steps, as the Born charges had missed their sum rule), 3 runs (99 to 104 atoms): 2,017 to 2,819 s each on 16 vCPUs (AMD EPYC).", "r²SCAN+rVV10 force constants in VASP, 4 runs (99 to 104 atoms): 982 to 1,820 s each on 16 vCPUs (AMD EPYC, Intel Xeon).", "r²SCAN+rVV10 elastic constants in VASP, 6 runs (99 to 104 atoms): 1,497 to 3,543 s each on 16 vCPUs (AMD EPYC, Intel Xeon).", "HSE06 levels in VASP, 4 runs (99 to 104 atoms): 156 to 200 s each on 16 vCPUs (AMD EPYC, Intel Xeon).", "r²SCAN optical spectrum in VASP, 4 runs (99 to 104 atoms): 503 to 782 s each on 16 vCPUs (AMD EPYC)."]}